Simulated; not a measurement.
{"series": "Crystals in P6_3/mmc with 2 C, 2 Tl and 4 X in the primitive cell: Hall coefficients", "what_changes": "the element X, and at times its site or the structure's type", "about": "These values are gathered from the members' own records, and the series may have further members that aren't given here. A pair of members is compared in the methods that have both. The methods disagree on it if two put it in opposite orders, each by more than any stated margin, and it's otherwise too close to tell if one is within that margin. Signs are counted likewise. A percentage is null where the mean size is within the margin. Agreement between methods doesn't show that they're right.", "quantities": [{"quantity": "the mean weak-field Hall coefficient at 295 K, for equal mean free paths, in 1e-10 m³/C", "methods_and_checks": ["Plane-wave PAW DFT, on perfect crystals at zero pressure, some of which may really be disordered, or stable only at another pressure or temperature. The main method is r²SCAN. Every method takes the main one's 0 K lattice. The transport is semiclassical, and the scattering isn't calculated: all states are assumed to have equal paths. The mean is a third of the Hall tensor's trace, and is negative for electrons. Our Hall coefficients missed their lab check, which was fixed beforehand for equal paths. In 15 nonmagnetic compounds at room temperature, two of them silicides and none an aluminide, the main method's differed from the measured ones by a median 59%, with one sign wrong, and 5 of 14 elements' signs were wrong too. For equal times the compounds' differed by 57%, with no sign wrong. With the phonons' own scattering they differed by 39%, with no sign wrong, in the 14 that gave a value. Most of the measurements are of films or were read off figures, and three doubtful ones were left out. Other studies of three of our worst misses, which we looked for only afterwards, differ from those used by up to tenfold and lie nearer to ours, so these figures may overstate our errors up to twofold."], "members": [{"member": "Ti2TlC (P6_3/mmc)", "note": "In HSE06 the program warned of a possible lower state, with a gap or unpaired spins, though true metals can get that warning too. None was searched for. In r²SCAN its ρλ differs 4.7-fold between directions, so a polycrystal's Hall coefficient can lie far from this mean.", "r²SCAN": 3.33, "PBEsol": 3.54, "LAK": 3.27, "HSE06": 2.3, "r²SCAN with spin–orbit coupling": 3.53}, {"member": "Zr2TlC (P6_3/mmc)", "note": "In HSE06 the program warned of a possible lower state, with a gap or unpaired spins, though true metals can get that warning too. None was searched for. In r²SCAN its ρλ differs 4.8-fold between directions, so a polycrystal's Hall coefficient can lie far from this mean.", "r²SCAN": 11.9, "PBEsol": 9.38, "LAK": 10.3, "HSE06": 6.43, "r²SCAN with spin–orbit coupling": 13.3}], "agreement": {"margin": 0.05, "all methods": {"on_each_member's_sign": {"agree": 2, "disagree": 0}, "on_each_pair's_order": {"agree": 1, "disagree": 0}}, "PBEsol against r²SCAN": {"on_each_member's_sign": {"agree": 2, "disagree": 0}, "on_each_pair's_order": {"agree": 1, "disagree": 0}, "mean_difference": -1.15, "mean_absolute_difference_as_percent_of_the_mean_size": 17.9, "mean_absolute_difference_in_changes_between_members_as_percent_of_their_mean_size": 31.9}, "LAK against r²SCAN": {"on_each_member's_sign": {"agree": 2, "disagree": 0}, "on_each_pair's_order": {"agree": 1, "disagree": 0}, "mean_difference": -0.83, "mean_absolute_difference_as_percent_of_the_mean_size": 10.9, "mean_absolute_difference_in_changes_between_members_as_percent_of_their_mean_size": 18.0}, "HSE06 against r²SCAN": {"on_each_member's_sign": {"agree": 2, "disagree": 0}, "on_each_pair's_order": {"agree": 1, "disagree": 0}, "mean_difference": -3.25, "mean_absolute_difference_as_percent_of_the_mean_size": 42.7, "mean_absolute_difference_in_changes_between_members_as_percent_of_their_mean_size": 51.8}, "r²SCAN with spin–orbit coupling against r²SCAN": {"on_each_member's_sign": {"agree": 2, "disagree": 0}, "on_each_pair's_order": {"agree": 1, "disagree": 0}, "mean_difference": 0.8, "mean_absolute_difference_as_percent_of_the_mean_size": 10.5, "mean_absolute_difference_in_changes_between_members_as_percent_of_their_mean_size": 14.0}}}, {"quantity": "the mean weak-field Hall coefficient at 295 K, for equal relaxation times, in 1e-10 m³/C", "methods_and_checks": ["Plane-wave PAW DFT, on perfect crystals at zero pressure, some of which may really be disordered, or stable only at another pressure or temperature. The main method is r²SCAN. Every method takes the main one's 0 K lattice. The transport is semiclassical, and the scattering isn't calculated: all states are assumed to have equal times. The mean is a third of the Hall tensor's trace, and is negative for electrons. Our Hall coefficients missed their lab check, which was fixed beforehand for equal paths. In 15 nonmagnetic compounds at room temperature, two of them silicides and none an aluminide, the main method's differed from the measured ones by a median 59%, with one sign wrong, and 5 of 14 elements' signs were wrong too. For equal times the compounds' differed by 57%, with no sign wrong. With the phonons' own scattering they differed by 39%, with no sign wrong, in the 14 that gave a value. Most of the measurements are of films or were read off figures, and three doubtful ones were left out. Other studies of three of our worst misses, which we looked for only afterwards, differ from those used by up to tenfold and lie nearer to ours, so these figures may overstate our errors up to twofold."], "members": [{"member": "Ti2TlC (P6_3/mmc)", "note": "In HSE06 the program warned of a possible lower state, with a gap or unpaired spins, though true metals can get that warning too. None was searched for. In r²SCAN its ρλ differs 4.7-fold between directions, so a polycrystal's Hall coefficient can lie far from this mean.", "r²SCAN": 0.99, "PBEsol": 1.59, "LAK": 0.919, "HSE06": -0.207, "r²SCAN with spin–orbit coupling": 1.67}, {"member": "Zr2TlC (P6_3/mmc)", "note": "In HSE06 the program warned of a possible lower state, with a gap or unpaired spins, though true metals can get that warning too. None was searched for. In r²SCAN its ρλ differs 4.8-fold between directions, so a polycrystal's Hall coefficient can lie far from this mean.", "r²SCAN": 7.88, "PBEsol": 6.32, "LAK": 6.77, "HSE06": 3.93, "r²SCAN with spin–orbit coupling": 7.67}], "agreement": {"margin": 0.05, "all methods": {"on_each_member's_sign": {"agree": 1, "disagree": 1}, "on_each_pair's_order": {"agree": 1, "disagree": 0}}, "PBEsol against r²SCAN": {"on_each_member's_sign": {"agree": 2, "disagree": 0}, "on_each_pair's_order": {"agree": 1, "disagree": 0}, "mean_difference": -0.48, "mean_absolute_difference_as_percent_of_the_mean_size": 24.4, "mean_absolute_difference_in_changes_between_members_as_percent_of_their_mean_size": 31.3}, "LAK against r²SCAN": {"on_each_member's_sign": {"agree": 2, "disagree": 0}, "on_each_pair's_order": {"agree": 1, "disagree": 0}, "mean_difference": -0.591, "mean_absolute_difference_as_percent_of_the_mean_size": 13.3, "mean_absolute_difference_in_changes_between_members_as_percent_of_their_mean_size": 15.1}, "HSE06 against r²SCAN": {"on_each_member's_sign": {"agree": 1, "disagree": 1}, "on_each_pair's_order": {"agree": 1, "disagree": 0}, "mean_difference": -2.57, "mean_absolute_difference_as_percent_of_the_mean_size": 58.0, "mean_absolute_difference_in_changes_between_members_as_percent_of_their_mean_size": 40.0}, "r²SCAN with spin–orbit coupling against r²SCAN": {"on_each_member's_sign": {"agree": 2, "disagree": 0}, "on_each_pair's_order": {"agree": 1, "disagree": 0}, "mean_difference": 0.235, "mean_absolute_difference_as_percent_of_the_mean_size": 10.0, "mean_absolute_difference_in_changes_between_members_as_percent_of_their_mean_size": 12.9}}}, {"quantity": "the transverse magnetoresistance at 295 K, in 10 T and for a path of 10 nm, in %", "methods_and_checks": ["Plane-wave PAW DFT, on perfect crystals at zero pressure, some of which may really be disordered, or stable only at another pressure or temperature. The main method is r²SCAN. Every method takes the main one's 0 K lattice. The transport is semiclassical, and the scattering isn't calculated: all states are assumed to have equal paths. It's a mean over three axes at right angles, and has no lab check."], "members": [{"member": "Ti2TlC (P6_3/mmc)", "note": "In HSE06 the program warned of a possible lower state, with a gap or unpaired spins, though true metals can get that warning too. None was searched for.", "r²SCAN": 1.3, "PBEsol": 1.1, "LAK": 1.2, "HSE06": 1.0, "r²SCAN with spin–orbit coupling": 2.1}, {"member": "Zr2TlC (P6_3/mmc)", "note": "In HSE06 the program warned of a possible lower state, with a gap or unpaired spins, though true metals can get that warning too. None was searched for.", "r²SCAN": 2.2, "PBEsol": 2.0, "LAK": 2.2, "HSE06": 2.4, "r²SCAN with spin–orbit coupling": 2.3}], "agreement": {"margin": 0.01, "all methods": {"on_each_member's_sign": {"agree": 2, "disagree": 0}, "on_each_pair's_order": {"agree": 1, "disagree": 0}}, "PBEsol against r²SCAN": {"on_each_member's_sign": {"agree": 2, "disagree": 0}, "on_each_pair's_order": {"agree": 1, "disagree": 0}, "mean_difference": -0.2, "mean_absolute_difference_as_percent_of_the_mean_size": 11.4, "mean_absolute_difference_in_changes_between_members_as_percent_of_their_mean_size": 0.0}, "LAK against r²SCAN": {"on_each_member's_sign": {"agree": 2, "disagree": 0}, "on_each_pair's_order": {"agree": 1, "disagree": 0}, "mean_difference": -0.05, "mean_absolute_difference_as_percent_of_the_mean_size": 2.9, "mean_absolute_difference_in_changes_between_members_as_percent_of_their_mean_size": 11.1}, "HSE06 against r²SCAN": {"on_each_member's_sign": {"agree": 2, "disagree": 0}, "on_each_pair's_order": {"agree": 1, "disagree": 0}, "mean_difference": -0.05, "mean_absolute_difference_as_percent_of_the_mean_size": 14.3, "mean_absolute_difference_in_changes_between_members_as_percent_of_their_mean_size": 55.6}, "r²SCAN with spin–orbit coupling against r²SCAN": {"on_each_member's_sign": {"agree": 2, "disagree": 0}, "on_each_pair's_order": {"agree": 1, "disagree": 0}, "mean_difference": 0.45, "mean_absolute_difference_as_percent_of_the_mean_size": 25.7, "mean_absolute_difference_in_changes_between_members_as_percent_of_their_mean_size": 77.8}}}]}